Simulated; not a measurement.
{"formula": "CoNiSi4", "space_group": "P4/mmm", "property": "thermal expansion", "method": {"name": "the quasi-harmonic approximation to first order (Grüneisen's relation), by finite displacements in r²SCAN", "program": "Our DFT code for the forces and stresses, with our own scripts for the phonons and their sums", "known_error": "In our test of r²SCAN on 24 metals, mostly elements, the mean coefficient near 300 K was typically 10% from the measured one, and nine in ten were within 27%, while along an axis r²SCAN and PBEsol differed by up to 7 × 10⁻⁶/K in seven metals, and by 17 in a layered one."}, "notes": ["The phonons are frozen waves at 3 special wavevectors, in supercells of up to 24 atoms, with the crystal pulled and pushed by up to 0.8%.", "The modes and the stiffness are kept as at 0 K, so above 300 K a real crystal's coefficient usually rises further than these do.", "The full quasi-harmonic approximation, which lets the crystal soften as it swells and here, as a simplification, takes each frequency as a straight line in the strain, is no surer than the first order.", "In our test, a finer set of wavevectors typically moved the Grüneisen parameter of a group of modes by under 0.1, but by up to 0.4, and its mean frequency by up to 6%.", "The listed modes are at the volume of 0 K, and their Grüneisen parameters are for pressure from all sides. A single mode's is less sure than a group's, above all at a low frequency.", "In a metal the axes are much less sure than their mean.", "Left out are defects, melting and other changes of phase, and any anharmonicity beyond the modes' shift with strain.", "A mean coefficient is over the directions, and at one temperature unless a range is named. The bulk moduli are Reuss's bound. Those at 0 and 300 K are the static lattice's at those temperatures' volumes, so they have only the softening that comes from swelling. The modes are grouped by frequency, and their Grüneisen parameters are weighted by heat capacity. Those, the thermal pressures and any compliances are at the volume of 0 K with zero-point motion, and the mean coefficient is the thermal pressure over three times the modulus there.", "Wavevectors q are in the reciprocal axes of the conventional cell."], "structure": {"cell": {"a": 3.773, "c": 5.33}, "sites": [["Co", "1a", 0, 0, 0], ["Ni", "1d", 0.5, 0.5, 0.5], ["Si", "4i", 0, 0.5, 0.2458]], "relaxed_in": "r²SCAN", "starting_structure": "an ordered model of a disordered alloy, made by putting other elements into a structure from the Materials Project or the Crystallography Open Database and relaxing it with the learned potential PET-OMat"}, "values": {"mean_linear_expansion_at_300_K_1e-6_per_K": 8.3, "expansion_by_axis_at_300_K_1e-6_per_K": {"a": 8.7, "b": 8.7, "c": 7.6}, "thermal_pressure_by_axis_at_300_K_MPa_per_K": {"a": 4.6, "b": 4.6, "c": 4.5}, "compliances_at_0_K_per_TPa": {"S11 + S12": 4.33, "S13": -2.5, "S33": 6.8}, "mean_linear_expansion_by_temperature_1e-6_per_K": {"100 K": 2.9, "200 K": 6.7, "300 K": 8.3, "400 K": 9.0, "500 K": 9.4, "700 K": 9.7, "1000 K": 9.9, "1300 K": 10.0}, "mean_linear_expansion_from_300_to_1000_K_1e-6_per_K": 9.5, "fully_quasi_harmonic_expansion_at_300_K_1e-6_per_K": 8.7, "mean_gruneisen_parameter_at_300_K": 1.67, "mean_frequency_by_third_of_the_modes_cm-1": {"lowest": 188, "middle": 317, "highest": 387}, "gruneisen_parameter_by_third_of_the_modes": {"lowest": 1.5, "middle": 1.8, "highest": 1.8}, "part_of_mean_expansion_by_third_of_the_modes_1e-6_per_K": {"lowest": 2.7, "middle": 2.9, "highest": 2.7}, "thermal_pressure_at_300_K_MPa_per_K": 4.6, "zero_point_swelling_percent_of_volume": 0.65, "volume_at_300_K_Å3_per_atom": 12.78, "density_at_300_K_g_per_cm3": 4.98, "static_bulk_modulus_GPa": 188, "bulk_modulus_at_0_K_GPa": 183, "bulk_modulus_at_300_K_GPa": 180, "heat_capacity_at_constant_pressure_at_300_K_J_per_K_mol_atoms": 21.3, "specific_heat_at_300_K_J_per_g_K": 0.555, "electrons_part_of_heat_capacity_J_per_K_mol_atoms": 0.1, "calculated_wavevectors": [{"at": "q = (0, 0, 1/4)", "percent_of_zone": 25.0, "modes_as_cm-1_and_gruneisen_parameter": [[72, 1.1], [72, 1.1], [108, 2.0], [175, 1.46], [175, 1.46], [267, 1.89], [287, 1.68], [287, 1.68], [295, 1.54], [325, 1.87], [325, 1.87], [347, 1.72], [362, 1.98], [362, 1.98], [372, 1.8], [395, 2.01], [395, 2.01], [429, 1.75]]}, {"at": "q = (1/2, 0, 1/4)", "percent_of_zone": 50.0, "modes_as_cm-1_and_gruneisen_parameter": [[129, 1.5], [133, 1.4], [143, 1.6], [166, 1.3], [279, 1.62], [293, 1.78], [304, 1.63], [310, 1.65], [310, 1.86], [329, 1.68], [360, 2.0], [360, 1.85], [364, 1.63], [367, 1.8], [371, 1.83], [380, 1.88], [400, 1.72], [401, 1.6]]}, {"at": "q = (1/2, 1/2, 1/4)", "percent_of_zone": 25.0, "modes_as_cm-1_and_gruneisen_parameter": [[206, 1.4], [211, 1.41], [211, 1.41], [215, 1.44], [268, 1.62], [274, 1.52], [277, 1.33], [277, 1.33], [282, 1.51], [294, 1.42], [313, 1.88], [313, 1.88], [386, 1.98], [386, 1.98], [391, 2.04], [408, 1.97], [413, 1.85], [422, 1.84]]}]}, "ground_state": {"method": "r²SCAN", "program": "our DFT code", "energy_above_hull_meV_per_atom": 0, "magnetic_order": "none"}, "repeats": [{"of": "quasi-harmonic phonons", "report": ["Thermal expansion, quasi-harmonic to first order, in VASP with r²SCAN: our DFT code's values, corrected by the difference between the two codes, each about its own structure, at one special wavevector. At 300 K the mean linear coefficient is 8.3 × 10⁻⁶/K: 8.6 across c and 7.5 along c. At that temperature the mean Grüneisen parameter is 1.67, and the thermal pressure coefficient 4.57 MPa/K. From 300 to 1000 K the mean linear expansion averages 9.5 × 10⁻⁶/K. The bulk modulus at 300 K is 181.2 GPa. Any modes with a negative Grüneisen parameter cancel under 1% of what the rest adds.", "VASP ran the phonons at one special wavevector, not at our DFT code's own set, and its values are our DFT code's, corrected by the difference between the two codes there."], "run_times": {"this_calculation": ["Our DFT code, r²SCAN single point, 16 runs (12 atoms, 180 k-points): 7 to 12 s each on 16 vCPUs (AMD EPYC), summing to 2.8 min."]}}], "notes_on_the_results": {"notes": ["The wavevectors were chosen by the learned potentials PET-OMAD and PET-MAD, which give 9.4 and 10.0 × 10⁻⁶/K for the mean coefficient, on structures that the potentials relaxed and DFT didn't. In our tests such a set typically missed a denser one's mean coefficient by 1%, and one time in ten by 4%, and an axis by three times as much.", "No mode at these wavevectors has a negative Grüneisen parameter.", "In DFT the crystal has no imaginary mode at the wavevectors that were calculated for these numbers, near the volume that zero-point motion gives it. The electrons are smeared by 0.25 eV, which can hide an instability that comes from states near the Fermi level. The crystal is stable throughout the zone in the learned potentials PET-OMAD, PET-MAD and PET-OMat, on structures that the potentials relaxed and DFT didn't.", "A separate calculation of its harmonic spectrum, by frozen waves, found no imaginary mode at its own wavevectors."]}, "run_times": {"this_property": ["The learned potential PET-OMAD, relaxation, and quasi-harmonic phonons in supercells (6-atom unit cell): 62 s on 4 vCPUs (Intel Xeon).", "The learned potential PET-MAD, relaxation, and quasi-harmonic phonons in supercells (6-atom unit cell): 1.8 min on 4 vCPUs (Intel Xeon).", "The learned potential PET-OMat, relaxation, and quasi-harmonic phonons in supercells (6-atom unit cell): 61 s on 4 vCPUs (Intel Xeon).", "Our DFT code, r²SCAN single point, 12 runs (6 atoms, 1,134 k-points): 10 to 13 s each on 4 vCPUs (AMD EPYC), summing to 2.3 min.", "Our DFT code, r²SCAN single point, 28 runs (24 atoms): from 13 s to 26 s (both of those: 108 k-points) on 16 vCPUs (AMD EPYC), summing to 9.7 min.", "Together these used 3.0 vCPU-hours."]}}